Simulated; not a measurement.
{"formula": "CaCuP2O7", "space_group": "P2_1/c", "property": "the electronic and static permittivities, Born charges and optical vibrations at Γ", "method": {"name": "the dielectric response, starting from the crystal as relaxed in revPBE+D3", "program": "our DFT code", "run_in": "revPBE+D3", "as_run": ["Our DFT code calculated the response to a field and the vibrations at Γ by perturbation theory in revPBE+D3, for the relaxed crystal, in its magnetic order."], "by_quantity": ["birefringence: revPBE+D3, of the electrons alone, at long wavelengths; in size", "refractive index: revPBE+D3, of the electrons alone, at long wavelengths"], "in_general": "Perturbation theory gives the electronic permittivity and, except in most magnets, the Born charges. Where it can't take the ground state's functional, another stands in. Harmonic vibrations give the ions' part. Against measurements, r²SCAN's electronic permittivity was typically 5% off (HSE06's 2%), at worst 31% high or 66% low, and the top frequency 3%. Across 120 crystals, r²SCAN's static permittivity was typically 4% off below 20, and 21% above. Our DFT code gives the electrons' response and force constants. A repeat uses VASP. Our own scripts take slopes where runs give only forces or Berry phases, impose symmetry and sum rules, find the modes, and apply Gonze and Lee's formulas.", "caveats": ["In our tests r²SCAN's ε∞ was 7% above measurement in GaAs, but 29% in Cu₂O, whose band edge has d states."]}, "notes": ["Our DFT code calculated the response to a field and the vibrations at Γ by perturbation theory in revPBE+D3, for the relaxed crystal, in its magnetic order."], "caution": "Some of these results are doubtful; see the notes after them.", "values": {"electronic_permittivity": 3.57, "static_permittivity": 8.9, "refractive_index": 1.889, "birefringence": 0.202, "lowest_optical_vibration_at_Γ_in_cm⁻¹": 73, "highest_vibration_at_Γ_without_the_longitudinal_shift_in_cm⁻¹": 1159, "highest_vibration_at_Γ_with_the_longitudinal_shift_in_cm⁻¹": 1174}, "structure": {"cell": {"a": 5.254, "b": 8.059, "c": 13.258, "beta": 112.39}, "sites": [["Ca", "4e", 0.0069, 0.1781, 0.2212], ["Cu", "4e", 0.3186, 0.6402, 0.6109], ["P", "4e", 0.325, 0.1996, 0.0132], ["P", "4e", 0.4019, 0.0284, 0.6606], ["O", "4e", 0.1181, 0.1759, 0.8979], ["O", "4e", 0.1652, 0.0406, 0.6999], ["O", "4e", 0.2508, 0.1031, 0.0998], ["O", "4e", 0.2977, 0.1046, 0.5388], ["O", "4e", 0.3408, 0.6288, 0.7688], ["O", "4e", 0.3692, 0.6662, 0.4688], ["O", "4e", 0.5012, 0.6481, 0.1533]], "relaxed_in": "revPBE+D3", "starting_structure": "a measured one from the Crystallography Open Database"}, "notes_on_the_results": {"notes": ["Electronic permittivity ε∞, with the ions held: 3.85 along b, and from 3.09 to 3.77 in the plane of a and c, with a mean of 3.57. Well below the gap and above the vibrations, the mean gives a refractive index of 1.889, and the birefringence is 0.202. In revPBE+D3, whose gaps are usually too narrow, the least direct gap is only 0.91 eV, so the index and the figures that follow from it may be too large. In our tests r²SCAN's ε∞ was 7% above measurement in GaAs, but 29% in Cu₂O, whose band edge has d states.", "Born charges in e, as means over directions, with their range over an element's sites: Ca +2.65, Cu +1.99, P +3.58 to +3.70, O −1.86 to −1.61.", "Static permittivity, with the ions free and the cell held: 9.55 along b, and from 8.13 to 8.89 in the plane of a and c, with a mean of 8.86. Of the 5.29 that the ions add to the mean, 0.86 comes from the vibration at 179 cm⁻¹ (kinetic energy 59% Ca and 31% O). The lowest vibration that adds 0.1 or more is at 111 cm⁻¹ (45% Ca, 40% O and 11% Cu), and adds 0.32. The polar vibrations' mean frequency, weighted by what each adds and taken over inverse squares, is 202 cm⁻¹.", "Optical vibrations at Γ, without the longitudinal shift, run from 73 to 1159 cm⁻¹, and number 129. The lowest one's kinetic energy is 37% O, 25% Cu, 20% Ca and 17% P, and the highest one's 57% O and 43% P. With the field that a long polar wave brings, the highest frequency in any direction is 1174 cm⁻¹."], "on_the_method": {"caveats": ["In revPBE+D3, whose gaps are usually too narrow, the least direct gap is only 0.91 eV, so the index and the figures that follow from it may be too large."]}}, "run_times": {"this_calculation": ["Our DFT code, revPBE+D3 DFPT Γ-point phonons, permittivity and Born charges with their ground state (44 atoms, 48 k-points, 192-point k-mesh for the field's response in a reduced basis, spin-polarised): 97 min on 32 vCPUs (Intel Xeon)."]}}